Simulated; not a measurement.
{"fragment": "H2", "formula": "H2", "covered_by": "Cl*, 6 in the cell, or 5.6 a nm²", "face": "RuAl(100)", "about": "Part of a network of reactions for the thermal atomic layer deposition of RuAl on itself. The slab was cut from the crystal at rev-vdW-DF2's lattice (a = 2.993 Å), and is 8.8 Å thick, with its lowest 57% of atoms held and Al outermost. In rev-vdW-DF2 it had the lowest surface energy of 8 endings of 5 low-index faces that aren't polar, each in its smallest cell, at chemical potentials midway between those of the film's equilibria with its two neighbouring solids. In rev-vdW-DF2's tests of this slab with Cl, CO and an adatom, a finer k-mesh than the energies' moved an energy of adsorption by up to 0.02 eV (0.9%), a wider cell (where the site was the same) by 0.02 eV (0.9%), and more held layers by 0.02 eV (1.2%), where the percentages are of those energies' mean size.", "method": "Plane-wave PAW DFT in our DFT code. rev-vdW-DF2 made the structures and vibrations, from starts that learned potentials proposed, and r²SCAN+rVV10, optB88-vdW and RPBE are single points on those structures. optB88-vdW is close kin to rev-vdW-DF2, so their agreement shows little. RPBE has no dispersion, so it binds large fragments too weakly, to the slab and to each other. A star marks what is adsorbed. Energies are electronic, with no zero-point energy unless they say so. PET-MAD ran with D3 dispersion. The slab is Al48Ru36, with its lowest 48 atoms held, in a cell of 1.07 nm² by 27.5 Å, with a dipole correction. Its k-mesh is 2×2 shifted for structures and 3×3 for energies, which are extrapolated from a Gaussian smearing of 0.2 eV. Each energy had a search for lower electronic states. rev-vdW-DF2's also tested for a magnet, and the other methods have spin only where it found one. In a bond or a structure the slab's atoms are marked (s) and the layer's (l), and z is from the slab's highest atom under the layer alone. Atoms count as bonded within 1.22 times the sum of their covalent radii plus 0.1 Å, and hollows of different stacking aren't told apart. Wavenumbers are with the slab held still, so by the reduced mass the stretch of a bond to one of its atoms is too low, by up to about half where that atom is much the lighter. The layer is held still too, so the stretch of a heavy atom's bond to one of its light atoms can be several times too low. The layer's copies are spectators, and whatever the equation names is added to them. Every structure has that same count, which stay whole on the slab but are arranged anew, and its energy is taken against the layer alone, as its own search arranged it, which needn't be the lowest way. What is added can squeeze the spectators into the rest of a small cell, which can cost more than on a wide face at this coverage. Only a metal atom that is added, bare or in a complex, may bond to spectators, and not if one of its ligands is their like. Any other bond to one counts as another species, and so as another step. Whether such a layer would form, or last at a process's temperature, isn't tested here.", "the_layer_alone_in_rev-vdW-DF2": {"copies_by_their_bonds": {"Cl to 1 Al": 3, "Cl to 2 Al": 3}}, "known_errors": ["Against 9 binding energies of H, O and small molecules on Ru, Rh and Ir, derived from measurements, the mean absolute error was 0.33 eV (29% of the mean size) in rev-vdW-DF2, 0.49 (43%) in r²SCAN+rVV10, 0.33 (29%) in optB88-vdW and 0.29 (25%) in RPBE. In rev-vdW-DF2, all of them were too strong. RPBE's error is mostly that of NH₃ and two alkanes, which it binds too weakly or not at all. In rev-vdW-DF2, 7 differences between them of over 0.2 eV (0.61 on average) were 25% off, and 100% had the right sign. So rev-vdW-DF2 missed our pass mark (0.2 eV and 25%, with differences under 50% off and 85% right in sign). Trends between faces are barely tested. No measured case had a halogen, a precursor or a large ligand, or was on Mo or a compound.", "That check is of clean faces. Among spectators only two values were checked, water's binding among O on Ru and CO's barrier to burning among O on Rh (with 0.44 of a layer, against the measured 0.5), and the mean absolute error was 0.18 eV (20% of the mean size) in rev-vdW-DF2, 0.33 (37%) in r²SCAN+rVV10, 0.18 (21%) in optB88-vdW and 0.27 (30%) in RPBE. These are too few for a pass.", "A lower arrangement may exist. A fragment that is no step's reactant has seldom had such a start.", "Of 161 random states and tops on covered faces, a search twice as long from another seed found one lower by over 0.1 eV for 29 (18%), by 1.12 eV at most, and only a higher one for 25. It found one for 1 of the 2 that had none.", "In 14 random cases with no spin in the narrower cells, VASP's r²SCAN+rVV10 gave the saddles' heights over their two ends within 0.008 eV of this program's on average (1.0% of their mean size), and 0.04 eV at worst."], "search": "The learned potential PET-MAD relaxed 56 starts, and then 48 changes to the lowest. The starts brought the free molecule down onto the layer or into a hole in it, or took its poses from the clean face, so a lower form may lie behind a barrier. Some were set aside, as it left the surface (9 starts). Another learned potential relaxed the lowest again. DFT relaxed 7 of the proposed structures.", "reaction": "H2(g) → H2*", "its_energy_eV": {"covered": {"rev-vdW-DF2": -0.19, "r²SCAN+rVV10": -0.28, "optB88-vdW": -0.2, "RPBE": 0.02, "range": "0.30 eV, 174% of their mean size (0.09 eV without RPBE)", "signs": "too near zero to tell"}, "clean": {"rev-vdW-DF2": -0.05, "r²SCAN+rVV10": -0.04, "optB88-vdW": -0.06, "RPBE": 0.01}}, "rise_from_the_clean_face_eV": {"rev-vdW-DF2": -0.14, "r²SCAN+rVV10": -0.23, "optB88-vdW": -0.14, "RPBE": 0.01, "range": "0.24 eV, 185% of their mean size (0.09 eV without RPBE)", "signs": "too near zero to tell"}, "in_rev-vdW-DF2": {"bonded": "no bond to the slab", "bonded_on_the_clean_face": "no bond to the slab", "bonds_to_the_slab_Å": "none, and the nearest contact is 2.17 Å", "own_bonds_Å": {"H1–H2": 0.77}, "bader_charge_e": -0.04, "bader_charges_e": {"H1": -0.02, "H2": -0.02}, "work_function_eV": {"the_layer_alone": 5.76, "with_it": 5.79}, "wavenumbers_cm-1": "303 312 326 430 744 3927", "to_the_nearest_spectators_Å": ["H2–Cl(l) 2.66", "H1–Cl(l) 2.67", "H2–Cl(l) 3.17"], "structure_Å": "H1 0.00 0.00 1.93; H2 0.45 0.63 1.93; Cl(l) 2.14 2.68 2.13; Cl(l) -1.52 -2.18 2.14; Cl(l) -1.42 3.18 1.80"}, "run_times": ["a search for a fragment's layers with the learned potential PET-MAD (104 atoms): 2,814 s on 16 vCPUs (AMD EPYC).", "anneals by molecular dynamics, and relaxations with a learned potential, and not DFT (90 atoms): 114 s on one shared H100.", "relaxations with a learned potential, and not DFT, 2 runs (90 to 92 atoms): 1 to 2 s each on one shared H100.", "rev-vdW-DF2 relaxation of a slab in our DFT code, 12 runs (90 to 92 atoms): 51 to 125 s each on 16 vCPUs (AMD EPYC, Intel Xeon).", "rev-vdW-DF2 single point on a slab in our DFT code, with a search for lower electronic states, 4 runs (90 to 92 atoms): 28 to 356 s each on 16 vCPUs (AMD EPYC, Intel Xeon).", "a search for a fragment's poses with the learned potential PET-MAD (86 atoms): 145 s on 16 vCPUs (AMD EPYC).", "a search for a fragment's poses among spectators with the learned potential PET-MAD (92 atoms): 161 s on 16 vCPUs (AMD EPYC).", "r²SCAN+rVV10 single point on a slab in our DFT code, with a search for lower electronic states, 2 runs (90 to 92 atoms): 115 to 253 s each on 16 vCPUs (AMD EPYC, Intel Xeon).", "optB88-vdW single point on a slab in our DFT code, with a search for lower electronic states, 2 runs (90 to 92 atoms): 72 to 83 s each on 16 vCPUs (Intel Xeon).", "RPBE single point on a slab in our DFT code, with a search for lower electronic states, 2 runs (90 to 92 atoms): 25 to 35 s each on 16 vCPUs (AMD EPYC).", "rev-vdW-DF2 force constants of an adsorbate by finite differences in our DFT code (92 atoms): 228 s on 16 vCPUs (AMD EPYC)."]}